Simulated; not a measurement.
{"formula": "La3AlN", "space_group": "Pm-3m", "property": "electric field gradients and quadrupole couplings", "method": {"name": "r²SCAN+rVV10", "program": "dft", "known_error": "In our tests on 74 crystals, 83 quadrupole couplings of various elements lay typically 10% from the measured ones, and within 25% four times in five, though small ones can be far off."}, "notes": ["The gradients are for atoms at rest. Vzz is the tensor's principal value of largest size. A coupling is the size of eQVzz/h, for the isotope's tabulated quadrupole moment Q (Stone, IAEA, INDC(NDS)-0833, 2021)."], "structure": {"cell": {"a": 5.082}, "sites": [["La", "3c", 0, 0.5, 0.5], ["Al", "1a", 0, 0, 0], ["N", "1b", 0.5, 0.5, 0.5]], "relaxed_in": "r²SCAN+rVV10", "starting_structure": "a calculated one from the Materials Project"}, "values": {"sites": {"La": {"Vzz_1e21_V_per_m2": -26.8, "asymmetry": 0.0, "Vzz_axis": "along ⟨100⟩ (towards a neighbouring N)", "isotope": "139La", "quadrupole_coupling_size_MHz": 133, "highest_NQR_line_MHz": 28.6}, "Al": {"Vzz_1e21_V_per_m2": 0.0}, "N": {"Vzz_1e21_V_per_m2": 0.0}}}, "ground_state": {"method": "r²SCAN+rVV10", "program": "dft", "energy_above_hull_meV_per_atom": 0, "magnetic_order": "none"}, "run_times": {"this_property": ["r²SCAN+rVV10 single point with electric field gradients, 2 runs (5 atoms): 10 s (1,458 k-points) and 11 s (3,456 k-points) on 4 vCPUs."]}}